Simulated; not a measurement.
{"formula": "Ca4RhSn", "space_group": "C2/c", "property": "electric field gradients and quadrupole couplings", "method": {"name": "r²SCAN", "program": "dft", "known_error": "In our tests on 74 crystals, none a known magnet or with a U, 83 quadrupole couplings lay typically 10% from the measured ones, but small ones can be far off, and in four salts with nearly degenerate d orbitals Fe's Mössbauer splittings were mostly 1.6 to 3 times too large."}, "notes": ["The gradients are for atoms at rest. Vzz is the tensor's principal value of largest size. A coupling is the size of eQVzz/h, for the isotope's tabulated quadrupole moment Q (Stone, IAEA, INDC(NDS)-0833, 2021). A site's number counts its element's sites in the structure's order.", "Spin–orbit coupling is left out, which can move the gradients at and beside Sn. In our tests it moved some heavy elements' by next to nothing, and Bi's in Bi₂Se₃ by over half.", "The gradients are those of the magnetic state, whose order, uneven filling of the orbitals or slight distortion can give a site a gradient or an asymmetry that the structure's symmetry forbids. Where it makes a site's atoms differ, the largest is given. An NQR line leaves out the hyperfine field of that order, which would split it."], "caution": "Some of these results are doubtful; see the notes after them.", "structure": {"cell": {"a": 9.239, "b": 13.961, "c": 6.262, "beta": 116.82}, "sites": [["Ca", "8f", 0.1151, 0.1684, 0.0728], ["Ca", "8f", 0.2146, 0.4373, 0.3147], ["Rh", "4e", 0, 0.0025, 0.25], ["Sn", "4e", 0, 0.6357, 0.25]], "relaxed_in": "r²SCAN", "starting_structure": "a calculated one from the Alexandria database"}, "values": {"sites": {"Ca1": {"Vzz_1e21_V_per_m2": -2.49, "asymmetry": 0.94, "Vzz_axis": "towards a neighbouring Rh", "isotope": "43Ca", "quadrupole_coupling_size_MHz": 2.46, "highest_NQR_line_MHz": 0.476}, "Ca2": {"Vzz_1e21_V_per_m2": -2.16, "asymmetry": 0.9, "Vzz_axis": "towards a neighbouring Rh", "isotope": "43Ca", "quadrupole_coupling_size_MHz": 2.13, "highest_NQR_line_MHz": 0.417}, "Rh": {"Vzz_1e21_V_per_m2": -12.5, "asymmetry": 0.44}, "Sn": {"Vzz_1e21_V_per_m2": 13.7, "asymmetry": 0.04}}}, "ground_state": {"method": "r²SCAN", "program": "dft", "energy_above_hull_meV_per_atom": 36, "magnetic_order": "antiferromagnetic"}, "notes_on_the_results": {"notes": ["At Rh and Sn, a coarser mesh of k-points may change the gradient by up to a quarter, or by 0.04 × 10²¹ V/m² where it is small.", "Where the asymmetry is near 1, Vzz's sign and axis say little.", "The remaining notes are on the crystal's structure and ground state.", "Each spin is spread over several atoms or lies between them. The spin density's absolute value adds up to 0.68 μB per formula unit, and the moments within atomic spheres, without their signs, to 0.09. The state that counts as parallel spins has a net moment of 0.30 μB per formula unit, though part of that state's own spin density is opposed, so that its absolute value adds up to 0.43. DFT often gives a metal weak moments that the real one lacks, so this one's may not be real.", "A further run with spin–orbit coupling ended with markedly other moments than the ground state's, which may or may not be the coupling's doing."]}, "run_times": {"this_property": ["r²SCAN single point with electric field gradients, 3 runs (24 atoms, spin-polarised): from 6.0 min to 22 min (both of those: 144 k-points) on 16 vCPUs (Intel Xeon), summing to 39 min.", "r²SCAN single point with electric field gradients (24 atoms, 264 k-points, spin-polarised): 16 min on 32 vCPUs (Intel Xeon).", "Together these used 19 vCPU-hours."]}}